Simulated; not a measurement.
{"formula": "Mg2InGa8", "space_group": "P4/mmm", "property": "optical response and colour of a metal", "method": {"name": "r²SCAN", "program": "dft", "known_error": "In our tests on 21 metals, its reflectance near 633 nm missed the measured one by 4 percentage points in the median, but by 19 to 28 in copper, TiN and AuAl₂, and in an earlier test by 38 in VN."}, "notes": ["The spectrum is that of independent particles, without local fields or spin–orbit coupling. The free electrons' damping isn't calculated, but taken as 0.1 eV. The transitions between bands are smeared by 0.1 eV, and their lifetimes, which would smooth peaks and dips, are left out.", "A reflectance is a flat surface's at normal incidence, and the colour is that of its mirror reflection in daylight. They and ε are means over polarisations. The film is free-standing and has that mean ε, and the sunlight is AM1.5G. The sphere is far smaller than the wavelength, and a value for a range is a mean over photon energy.", "The lowest plasmon is taken as the first energy at which ε₁ rises through zero with an ε₂ under 2, or under 5 if that zero is sharp. The strongest peak of energy loss can lie far higher. Over 8 eV ε₁ often grazes zero, so the plasmon can be many eV wide, and another zero could have counted. Its energy hasn't been tested against measurement."], "structure": {"cell": {"a": 4.078, "c": 12.697}, "sites": [["Mg", "2g", 0, 0, 0.3369], ["In", "1a", 0, 0, 0], ["Ga", "2e", 0, 0.5, 0.5], ["Ga", "2h", 0.5, 0.5, 0.327], ["Ga", "4i", 0, 0.5, 0.1684]], "relaxed_in": "r²SCAN", "starting_structure": "a calculated one from the Alexandria database"}, "values": {"unscreened_plasma_energy_of_free_electrons_eV": 7.83, "least_unscreened_plasma_energy_over_polarisations_eV": 6.92, "polarisation_of_plasmon_and_onset": "across c", "lowest_plasmon_eV": 13.25, "interband_onset_eV": null, "reflectance_percent": {"450 nm": 85, "550 nm": 85, "633 nm": 85, "650 nm": 85}, "permittivity_at_633_nm": {"ε1": -42, "ε2": 29}, "interband_ε2": {"0.5 eV": 172, "0.75 eV": 123, "1 eV": 93, "1.25 eV": 63, "1.5 eV": 60, "2 eV": 27, "3 eV": 8.7, "5 eV": 1.9}, "plasmonic_quality_−ε1/ε2_at_633_nm": 1.4, "colour_CIELAB": {"L*": 94, "a*": 0, "b*": 0, "C*": 0}, "sunlight_absorbed_by_an_opaque_piece_percent": 15, "daylight_through_a_10_nm_film_percent": 10, "width_of_hyperbolic_range_eV": 0.0, "absorption_of_a_small_sphere_in_water_um2_per_um3": {"400 to 700 nm": 4.4, "700 to 1350 nm": 1.3}, "mean_interband_ε2_from_800_to_2500_nm": 97}, "ground_state": {"method": "r²SCAN", "program": "dft", "energy_above_hull_meV_per_atom": 92, "magnetic_order": "none"}, "notes_on_the_results": {"notes": ["The free electrons' plasma energy is 7.83 eV (8.2 across c and 6.9 along c). The plasmon is given for light polarised across c, where the crystal conducts best. With the transitions between bands, the lowest plasmon lies at 13.25 eV, where that polarisation's ε₁ rises through zero and ε₂, with the free electrons' part, is 0.09.", "For light polarised across c, the ε₂ of the transitions between bands is already over 1 at 0.3 eV, the lowest energy that is looked at, so no onset is given. A clear window, in which it stays under 1 just above the plasmon, is looked for only where the plasmon lies under 5 eV.", "The absorption of a small sphere of it in water has no strong, clear peak between 0.5 and 5 eV, but rises to 52 μm² per μm³ by 5 eV. The sphere's plasmon needs ε₁ near −3.5 and a small ε₂."]}, "run_times": {"this_property": ["r²SCAN single point with independent-particle optics (11 atoms, 288 k-points, 134 bands, k·p interpolation between the k-points): 1.9 min on 4 vCPUs (AMD EPYC)."]}}